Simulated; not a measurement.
{"formula": "TlTiO(PO4)", "space_group": "Pna2_1", "property": "relaxed structure and ground state", "method": {"name": "r²SCANh", "program": "dft", "in_general": "The crystal is relaxed with density functional theory in a plane-wave PAW code, using r²SCANh, a hybrid of r²SCAN with a tenth of exact exchange, with spin. DFT starts from a learned potential's guess (PET-MAD or PET-OMat) where that lies near the starting structure, and from the starting structure too where the guess goes far. A few collinear magnetic orders are tried wherever a moment survives, and the relaxation keeps the starting symmetry unless such an order lowers it. All this is at 0 K, for perfectly ordered crystals, without zero-point energy, spin–orbit coupling, a Hubbard U or long-range dispersion forces. Here r²SCAN relaxes each crystal first and searches its magnetic orders. r²SCANh then relaxes it again on a coarser k-mesh, and its energy is corrected to the usual mesh by the change that r²SCAN shows between the two. That leaves an error of about 2 meV per atom in an insulator, and up to 20 in a metal. Where both functionals give a crystal no moments and a gap of over 0.15 eV, and r²SCAN shows that the coarser mesh displaces its structure, that is corrected in the same way.", "caveats": ["Spin–orbit coupling, which is left out, may narrow this gap. In our tests on 202 insulators with thallium, pooled over methods from PBE and r²SCAN to hybrids and G₀W₀, it took 0.15 eV off the gap in the median, and up to 1.0."]}, "values": {"volume_Å3_per_atom": 13.81, "density_g_per_cm3": 5.46, "band_gap_eV": 3.81, "least_direct_gap_eV": 3.83, "magnetic_order": "none"}, "structure": {"cell": {"a": 12.928, "b": 6.49, "c": 10.532}, "sites": [["Tl", "4a", 0.1024, 0.1927, 0], ["Tl", "4a", 0.1167, 0.7885, 0.2445], ["Ti", "4a", 0.1299, 0.5, 0.5702], ["Ti", "4a", 0.2452, 0.7649, 0.8211], ["P", "4a", 0.0014, 0.337, 0.3145], ["P", "4a", 0.1815, 0.0049, 0.5628], ["O", "4a", 0.0127, 0.5401, 0.6903], ["O", "4a", 0.014, 0.4848, 0.4261], ["O", "4a", 0.0939, 0.8019, 0.8352], ["O", "4a", 0.0997, 0.2062, 0.2977], ["O", "4a", 0.1148, 0.1949, 0.5893], ["O", "4a", 0.116, 0.8143, 0.5328], ["O", "4a", 0.2228, 0.4631, 0.4338], ["O", "4a", 0.2223, 0.5503, 0.6883], ["O", "4a", 0.2488, 0.4621, 0.1782], ["O", "4a", 0.2461, 0.5457, 0.9489]], "relaxed_in": "r²SCANh", "starting_structure": "a measured one from the Crystallography Open Database", "before_relaxation": {"space_group": "Pna2_1", "cell": {"a": 12.906, "b": 6.468, "c": 10.519}, "sites": [["Tl", "4a", 0.1027, 0.1958, 0], ["Tl", "4a", 0.1139, 0.79, 0.2428], ["Ti", "4a", 0.1283, 0.5003, 0.576], ["Ti", "4a", 0.2471, 0.7686, 0.825], ["P", "4a", 0.0012, 0.3343, 0.317], ["P", "4a", 0.1815, 0.0026, 0.5642], ["O", "4a", 0.0116, 0.539, 0.693], ["O", "4a", 0.0145, 0.482, 0.427], ["O", "4a", 0.0941, 0.805, 0.833], ["O", "4a", 0.0999, 0.204, 0.3], ["O", "4a", 0.1143, 0.19, 0.594], ["O", "4a", 0.115, 0.813, 0.534], ["O", "4a", 0.223, 0.465, 0.435], ["O", "4a", 0.2234, 0.545, 0.689], ["O", "4a", 0.2463, 0.459, 0.178], ["O", "4a", 0.2458, 0.545, 0.949]]}}, "measured": ["Measured at 293 K: a = 12.906 Å, b = 6.468 Å and c = 10.519 Å (European Journal of Solid State and Inorganic Chemistry 33, 607, 1996; COD 4030820). The relaxed volume is 0.6% larger. In the measured cell, the relaxed fractional coordinates put every atom within 0.05 Å of its measured place."], "notes_on_the_results": {"notes": ["Relaxed TlTiO(PO₄): space group Pna2_1, 64 atoms in the primitive cell, 13.81 Å³ per atom, 5.46 g/cm³", "Neighbours: Tl1 has 9 O at 2.69 to 3.19 Å [1 more O at 3.74 Å]. Tl2 has 8 O at 2.75 to 3.25 Å [1 more O at 3.41 Å]. Ti1 and Ti2 have 6 O at 1.75 to 2.14 Å [TiO₆ octahedron, uneven bonds, angles 81 to 100°]. P1 and P2 have 4 O at 1.53 to 1.54 Å. O1, O6 and O10 have 1 P at 1.53 to 1.54 Å, 1 Ti at 1.96 to 2.09 Å (P–O–Ti 131 to 135°) and 2 Tl at 2.77 to 3.25 Å. O2, O4 and O9 have 1 P at 1.53 to 1.54 Å, 1 Ti at 1.98 to 2.14 Å (P–O–Ti 131 to 134°) and 2 Tl (1 at 2.69 to 2.81 and 1 at 3.05 to 3.19 Å). O3 has 1 P at 1.54 Å, 1 Ti at 1.98 Å (P–O–Ti 135°) and 1 Tl at 3.08 Å. O5 has 1 P at 1.53 Å and 1 Ti at 2.00 Å (P–O–Ti 136°). O7 has 2 Ti at 1.80 and 1.89 Å (138° apart) and 2 Tl at 2.80 and 3.21 Å. O8 has 2 Ti at 1.75 and 2.00 Å (137° apart) and 2 Tl at 2.75 and 3.15 Å. The shortest Tl–P distance is 3.37 Å, Ti–Ti 3.44 Å, Tl–Ti 3.66 Å and Tl–Tl 3.68 Å.", "Formation energy: −2.595 eV per atom, from hcp Tl (space group P6_3/mmc), hcp Ti (space group P6_3/mmc), black P (space group Cmce; measured enthalpies usually start from red P or else from white P, which lies higher) and O₂ molecules.", "Magnetism: no moments.", "r²SCAN had relaxed the crystal to 13.90 Å³ per atom.", "Band gap (r²SCANh): 3.81 eV, indirect, from a point near k = (0, 0, 0.39) to Γ. At their nearest, the two edges' k-points lie 0.23 Å⁻¹ apart. The least direct gap is 3.83 eV, at Γ. Spin–orbit coupling, which is left out, may narrow this gap. In our tests on 202 insulators with thallium, pooled over methods from PBE and r²SCAN to hybrids and G₀W₀, it took 0.15 eV off the gap in the median, and up to 1.0. On this structure r²SCAN's gap is 3.06 eV, and its least direct gap is 3.09 eV. Here k is in the reciprocal axes of the conventional cell."]}, "run_times": {"this_calculation": ["The learned potential PET-MAD, first guess at the structure, which DFT may not use (64 atoms): 16 s on 4 vCPUs (AMD EPYC).", "r²SCAN single point, 2 runs (64 atoms): 23 s (12 k-points, spin-polarised) and 51 s (54 k-points) on 16 vCPUs.", "r²SCAN single point (64 atoms, 4 k-points): 34 s on 4 vCPUs (AMD EPYC).", "r²SCAN relaxation, 2 runs (64 atoms): 49 s (12 k-points, 7 steps) and 61 s (54 k-points, 2 steps) on 16 vCPUs (Intel Xeon).", "r²SCANh relaxation (64 atoms, 4 k-points, 6 steps): 92 s on 16 vCPUs (AMD EPYC).", "r²SCAN single point with band energies, 3 runs (64 atoms, 12 k-points): from 19 s (bands at 7 k-points) to 70 s (bands at 25 k-points) on 16 vCPUs, summing to 2.2 min.", "r²SCANh single point with band energies (64 atoms, 8 k-points, bands at 2 k-points): 86 s on 32 vCPUs (AMD EPYC).", "Together these used 2.6 vCPU-hours."]}}